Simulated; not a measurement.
{"formula": "Cs2Co3S4", "space_group": "Ibam", "property": "Bader charges", "method": {"name": "r²SCAN, with Bader's analysis of the density", "program": "our DFT code", "known_error": "In our tests on over 100 crystals, our DFT code's and VASP's mean charges of an element differed by 0.01 e in the median, and by about 0.3 e at most, in perchlorates, where our DFT code's match a calculation with all the electrons."}, "notes": ["A Bader charge is not an oxidation state: in a salt it's usually smaller, and in an alloy it also counts how the atoms share the space.", "Our own script averages the atoms' charges, and gives any maximum of the density on a bond between two like atoms of a non-metal or metalloid to those atoms.", "The remaining notes are on the crystal's structure and ground state.", "r²SCAN's large moments can open a gap in a chalcogenide or pnictide of Fe, Co or Ni that is really a metal, as FeSe is, though a real gap may also be over twice as wide.", "r²SCAN can choose the wrong magnetic order, or give one to a crystal that really has none."], "caution": "The crystal's structure or ground state is in some doubt; see the notes after the results.", "structure": {"cell": {"a": 5.679, "b": 11.233, "c": 13.86}, "sites": [["Cs", "8j", 0.2357, 0.3789, 0], ["Co", "4a", 0, 0, 0.25], ["Co", "8g", 0, 0.2656, 0.25], ["S", "16k", 0.2233, 0.133, 0.1616]], "relaxed_in": "r²SCAN", "starting_structure": "a measured one from the Crystallography Open Database"}, "values": {"mean_charges_e": {"Cs": 0.81, "Co": 0.86, "S": -1.05}, "mean_basin_volumes_Å3": {"Cs": 34.2, "Co": 12.8, "S": 28.5}}, "ground_state": {"method": "r²SCAN", "program": "our DFT code", "energy_above_hull_meV_per_atom": 0, "magnetic_order": "antiferromagnetic"}, "notes_on_the_results": {"notes": ["The remaining notes are on the crystal's structure and ground state.", "Learned potentials relaxed some other structures of this formula and put them higher, and DFT didn't calculate them, so one may still be lower.", "A non-collinear magnetic order, of which none was calculated, is likely to be lower."]}, "run_times": {"this_property": ["Our DFT code, r²SCAN single point with Bader charges (18 atoms, 96 k-points, spin-polarised): 49 s on 16 vCPUs (AMD EPYC)."]}}